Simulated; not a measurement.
{"formula": "Sr6ZnGa", "space_group": "I4/mmm", "property": "electric field gradients and quadrupole couplings", "method": {"name": "r²SCAN", "program": "dft", "known_error": "In our tests on 74 crystals, 83 quadrupole couplings of various elements lay typically 10% from the measured ones, and within 25% four times in five, though small ones can be far off."}, "notes": ["The gradients are for atoms at rest. Vzz is the tensor's principal value of largest size. A coupling is the size of eQVzz/h, for the isotope's tabulated quadrupole moment Q (Stone, IAEA, INDC(NDS)-0833, 2021). A site's number counts its element's sites in the structure's order."], "caution": "Some of these results are doubtful; see the notes after them.", "structure": {"cell": {"a": 5.659, "c": 20.91}, "sites": [["Sr", "4e", 0, 0, 0.2513], ["Sr", "8g", 0, 0.5, 0.0882], ["Zn", "2a", 0, 0, 0], ["Ga", "2b", 0, 0, 0.5]], "relaxed_in": "r²SCAN", "starting_structure": "a calculated one from the Alexandria database"}, "values": {"sites": {"Sr1": {"Vzz_1e21_V_per_m2": -1.21, "asymmetry": 0.0, "isotope": "87Sr", "quadrupole_coupling_size_MHz": 8.95, "highest_NQR_line_MHz": 1.49}, "Sr2": {"Vzz_1e21_V_per_m2": -1.56, "asymmetry": 0.1, "isotope": "87Sr", "quadrupole_coupling_size_MHz": 11.5, "highest_NQR_line_MHz": 1.91}, "Zn": {"Vzz_1e21_V_per_m2": -1.45, "asymmetry": 0.0, "isotope": "67Zn", "quadrupole_coupling_size_MHz": 4.29, "highest_NQR_line_MHz": 1.29}, "Ga": {"Vzz_1e21_V_per_m2": 0.94, "asymmetry": 0.0, "Vzz_axis": "along c", "isotope": "69Ga", "quadrupole_coupling_size_MHz": 3.9, "highest_NQR_line_MHz": 1.95}}}, "ground_state": {"method": "r²SCAN", "program": "dft", "energy_above_hull_meV_per_atom": 26, "magnetic_order": "none"}, "notes_on_the_results": {"notes": ["By Löwdin's projections, Ga's p orbital along the axis of Vzz holds 0.85 electrons, and the two across it 0.83 each on average. These counts move charge from anions to cations, so they compare only between sites with like neighbours, and to about 0.03 electron. In our tests an imbalance of under 0.2 electron followed the gradient poorly.", "At Sr1, Sr2 and Zn, a coarser mesh of k-points may change the gradient by up to a quarter, or by 0.04 × 10²¹ V/m² where it is small."]}, "run_times": {"this_property": ["r²SCAN single point with electric field gradients (8 atoms, 1,200 k-points): 10 s on 16 vCPUs (AMD EPYC).", "r²SCAN single point with electric field gradients (8 atoms, 576 k-points): 26 s on 4 vCPUs (AMD EPYC).", "r²SCAN single point (8 atoms, 288 k-points): 23 s on 4 vCPUs (AMD EPYC).", "Together these used 5.9 vCPU-minutes."]}}